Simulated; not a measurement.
{"formula": "La4Ni3FeO12", "space_group": "P-1", "property": "plasma frequency and Fermi velocity", "method": {"name": "r²SCAN+U (U = 2.4 eV on Ni and 2.5 eV on Fe)", "program": "The DFT code and BoltzTraP2 26.3.1", "known_error": "In our tests on 28 metals, its plasma frequencies missed the measured ones by 13% in the median and were mostly too high, most of all in the magnets Fe and FeSn, at 1.7 and 2.6 times the measured."}, "notes": ["BoltzTraP2 interpolated the bands from 1298 irreducible k-points. The sums over the Fermi surface are at 300 K, without spin–orbit coupling. The plasma frequency is Drude's, unscreened. All electrons are taken to have one mean free path λ, which isn't calculated. Correlations that make electrons heavier are left out.", "These figures depend on the U, and this method can leave a real Mott insulator metallic.", "These are the figures of the magnetic order that is given, and can change much with that order.", "The remaining notes are on the crystal's structure and ground state.", "r²SCAN+U can choose the wrong magnetic order, or give one to a crystal that really has none."], "caution": "The crystal's structure or ground state is in some doubt; see the notes after the results.", "structure": {"cell": {"a": 5.432, "b": 5.429, "c": 9.495, "alpha": 90.89, "beta": 106.21, "gamma": 118.99}, "sites": [["La", "2i", 0.245, 0.1208, 0.3689], ["La", "2i", 0.2538, 0.6271, 0.8807], ["Ni", "1a", 0, 0, 0], ["Ni", "2i", 0.4982, 0.748, 0.2506], ["Fe", "1g", 0, 0.5, 0.5], ["O", "2i", 0.1888, 0.5967, 0.3473], ["O", "2i", 0.1983, 0.1059, 0.8488], ["O", "2i", 0.2423, 0.3991, 0.0988], ["O", "2i", 0.245, 0.9016, 0.5953], ["O", "2i", 0.3081, 0.934, 0.1251], ["O", "2i", 0.3066, 0.4337, 0.6223]], "relaxed_in": "r²SCAN+U (U = 2.4 eV on Ni and 2.5 eV on Fe)", "starting_structure": "a calculated one from the Materials Project"}, "values": {"plasma_frequency_eV": 2.67, "rms_fermi_velocity_1e5_m_per_s": 5.01, "resistivity_times_mean_free_path_1e-16_ohm_m2": 36.4, "lowest_plasma_frequency_eV": 2.54, "highest_plasma_frequency_eV": 2.79, "resistivity_times_mean_free_path_along_best_axis_1e-16_ohm_m2": 34.2, "resistivity_times_mean_free_path_along_worst_axis_1e-16_ohm_m2": 38.3, "spin_polarisation_of_current_percent": 100}, "ground_state": {"method": "r²SCAN+U", "program": "dft", "energy_above_hull_meV_per_atom": 2, "magnetic_order": "ferromagnetic"}, "notes_on_the_results": {"notes": ["The plasma frequency is 2.79 eV at 8° from [011], 2.67 at 28° from [1−11] and 2.54 at 14° from [110], with a root mean square of 2.67.", "The resistivity times λ is 34.2 × 10⁻¹⁶ Ω m² at 13° from [1−1−1], 36.8 at 29° from the normal to the bc plane and 38.3 at 30° from [110], with a harmonic mean of 36.4.", "The mean plasma frequency is 2.67 eV for the majority spin and 0.00 eV for the minority spin, which add in squares. In these sums the two spins have 0.13 and 0.00 states per eV and atom. With one relaxation time, the current's spin polarisation is 100%, in favour of the majority spin.", "The remaining notes are on the crystal's structure and ground state.", "The crystal comes out as a metal with its U, which suits insulators: a U favours moments, and an order of charges or orbitals that would open a gap can be missed."]}, "run_times": {"this_property": ["r²SCAN+U single point with band energies, 7 runs (20 atoms, 450 k-points, spin-polarised): from 74 s (bands at 181 k-points) to 2.4 min (bands at 436 k-points) on 16 vCPUs (AMD EPYC), summing to 13 min.", "BoltzTraP2, band interpolation and Boltzmann transport, 3 runs (20 atoms, 5 bands): from 3 s (181 irreducible k-points) to 9 s (1,298 irreducible k-points) on 4 vCPUs, summing to 15 s.", "Together these used 3.4 vCPU-hours."]}}